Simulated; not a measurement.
{"formula": "Cd2Sb2O7", "space_group": "Fd-3m", "property": "electronic permittivity and Born charges", "method": {"name": "HSE06 perturbation theory, with the ions held, on the structure from r²SCAN", "program": "dft", "known_error": "In our tests of HSE06 on 19 crystals without moments, the electronic permittivity was typically 2% from the measured one, and at worst 35% too low."}, "notes": ["The indices and the reflectance, at normal incidence, hold well below the gap and above the vibrations, and the polarisability is by Clausius and Mossotti's relation.", "Tensors have x along a and y in the plane of a and b, and a Born tensor is that of the atom at its site's listed position, with a row for each direction of the field. An element's sites are numbered in the structure's order.", "The structure's stability wasn't tested in HSE06.", "The values leave out spin–orbit coupling.", "The remaining notes are on the crystal's structure and ground state.", "The gap of an oxide of Zn, Cd, In or tetravalent Sn in r²SCAN is often half the real one."], "caution": "Some of these results are doubtful; see the notes after them.", "values": {"electronic_permittivity": 3.98, "refractive_index": 2.0, "principal_refractive_indices": [1.996, 1.996, 1.996], "birefringence": 0.0, "reflectance_below_the_gap": 0.11, "electronic_polarisability_Å3_per_formula_unit": 16.2, "electronic_permittivity_tensor": [[3.98, 0, 0], [0, 3.98, 0], [0, 0, 3.98]], "born_charges_e": [{"site": "Cd", "mean": 2.47, "tensor": [[2.47, 0.08, 0.08], [0.08, 2.47, 0.08], [0.08, 0.08, 2.47]]}, {"site": "Sb", "mean": 5.09, "tensor": [[5.09, 0.11, 0.11], [0.11, 5.09, 0.11], [0.11, 0.11, 5.09]]}, {"site": "O1", "mean": -1.95}, {"site": "O2", "mean": -2.19, "tensor": [[-1.95, 0, 0], [0, -2.32, -0.76], [0, -0.76, -2.32]]}]}, "structure": {"origin_choice": 2, "cell": {"a": 10.299}, "sites": [["Cd", "16c", 0, 0, 0], ["Sb", "16d", 0.5, 0.5, 0.5], ["O", "8a", 0.125, 0.125, 0.125], ["O", "48f", 0.4271, 0.125, 0.125]], "relaxed_in": "r²SCAN", "starting_structure": "a calculated one from the Materials Project"}, "ground_state": {"method": "r²SCAN", "program": "dft", "energy_above_hull_meV_per_atom": 0, "magnetic_order": "none"}, "notes_on_the_results": {"notes": ["Where the gap without exact exchange is narrow or closed, as it is here, HSE06's electronic permittivity can be far off."]}, "run_times": {"this_property": ["HSE06 single point (22 atoms, 3×3×3 k-mesh): 9 s on 16 vCPUs (AMD EPYC).", "HSE06 DFPT permittivity and Born charges with their ground state (22 atoms, 3×3×3 k-mesh, further k-points of its own for the field's response): 49 s on 32 vCPUs (AMD EPYC).", "Together these used 29 vCPU-minutes."]}}